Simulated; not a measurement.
{"formula": "AgHg2O2(NO3)", "space_group": "Pnma", "property": "refractive index and optical absorption", "method": {"name": "r²SCAN+rVV10 by independent particles, moved to HSE06's gap, without excitons, local fields, phonons or spin–orbit coupling", "program": "dft", "known_error": "In our tests on 54 crystals with direct gaps over 1.2 eV, it missed the refractive index measured below the gap by 3% on average, while Abbe numbers were about a quarter too high, and absorption near the edge was often only half the measured."}, "notes": ["The onsets share the error of HSE06's gap. In our tests on 80 compounds of Cu or Ag, HSE06 missed the measured gap by 0.35 eV on average, and was usually too narrow.", "The remaining notes are on the crystal's structure and ground state.", "r²SCAN+rVV10 puts Cu's and Ag's filled d levels too high, so such a compound's gap is typically 0.8 to 1.5 eV too narrow, and can close."], "caution": "Some of these results are doubtful; see the notes after them.", "values": {"refractive_index_at_long_wavelengths": 2.14, "electronic_permittivity": 4.57, "refractive_index_at_589_nm": 2.28, "refractive_index_at_589_nm_by_polarisation": {"along a": 2.22, "along b": 2.4, "along c": 2.21}, "birefringence_at_long_wavelengths": 0.235, "birefringence_at_589_nm": 0.195, "abbe_number": null, "onset_of_direct_absorption_at_1_per_μm_eV": 2.24, "onset_above_band_gap_eV": 0.28, "onset_of_direct_absorption_at_10_per_μm_eV": 3.57, "direct_absorption_at_589_nm_per_μm": 0.71, "efficiency_of_an_ideal_solar_cell_0.5_μm_thick_by_direct_absorption_percent": 15.9}, "structure": {"cell": {"a": 6.039, "b": 6.719, "c": 12.431}, "sites": [["Ag", "4c", 0.2857, 0.25, 0.1505], ["Hg", "8d", 0.2055, 0.4992, 0.3971], ["N", "4c", 0.2941, 0.25, 0.6445], ["O", "4c", 0.1671, 0.25, 0.7235], ["O", "4c", 0.3305, 0.25, 0.3276], ["O", "4c", 0.395, 0.25, 0.9744], ["O", "8d", 0.1412, 0.5891, 0.1036]], "relaxed_in": "r²SCAN+rVV10", "starting_structure": "a measured one from the Crystallography Open Database"}, "ground_state": {"method": "r²SCAN+rVV10", "program": "dft", "energy_above_hull_meV_per_atom": 0, "magnetic_order": "none"}, "notes_on_the_results": {"notes": ["Every transition is moved up by 1.10 eV, which makes the least direct gap 1.99 eV, as in HSE06. The band gap in HSE06 is 1.96 eV, and without phonons nothing is absorbed between the two.", "The transition across r²SCAN+rVV10's least direct gap, at Γ, is forbidden or nearly so: its Kane energy 2|p|²/m is under 0.01 eV. No transition at that point up to 3.0 eV higher has a mean Kane energy of 1 eV.", "Some polarisation reaches 1 per μm at 2.06 eV, and at 2.80 eV all of them do, a spread of 0.74 eV. By axis, it is first reached at 2.06 eV along a, 2.80 eV along b and 2.43 eV along c.", "Up to 9 eV, the mean ε₂, smoothed by 0.1 eV, has a peak of 5.3 at 6.4 eV.", "Light of 589 nm lies above the direct gap, so the index there is the real part of a complex one, which we haven't tested and which can change fast with the wavelength. The mean index rises by 0.0855 from 656 to 486 nm, for an Abbe number of 14.9, which doesn't count, since the crystal absorbs at or near those wavelengths.", "Sunlight (AM1.5G) offers 15.6 mA/cm² above the band gap of 1.96 eV, of which a film 500 nm thick on a mirror, with no reflection at its front, absorbs 10.5. With only the radiative loss of a perfect absorber with that gap, a film's efficiency would be 15.9%. That is as uncertain as the absorption near the edge.", "The shift exceeds the gap that it corrects, so the strength of the absorption near the edge is uncertain. Local fields would lower the index and the absorption most for light polarised perpendicular to its layers. In our tests on four layered semiconductors, that index less the one within the layers was 0.2 to 0.6 too high, so a large birefringence may be half the real one, and a small one many times too small or of the wrong sign. If p, d or f levels of Hg form a band edge, spin–orbit coupling mixes them, which can brighten a weak or forbidden transition, though not one that parity forbids, and can shrink the spread between polarisations."]}, "run_times": {"this_property": ["HSE06 single point with band energies (36 atoms, 32 k-points, bands at 1 k-point): 36 s on 32 vCPUs (AMD EPYC).", "r²SCAN+rVV10 single point with independent-particle optics (36 atoms, 64 k-points, 296 bands, k·p interpolation between the k-points): 63 s on 16 vCPUs (AMD EPYC).", "r²SCAN+rVV10 single point with independent-particle optics (36 atoms, 64 k-points, 1 k-point for the optics, 46 empty bands): 34 s on 16 vCPUs (AMD EPYC).", "Together these used 45 vCPU-minutes."]}}